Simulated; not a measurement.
{"formula": "IrGeP", "space_group": "Pmn2_1", "property": "relaxed structure and formation energy", "method": {"name": "r²SCAN", "program": "dft", "known_error": "On compounds other than oxides and halides in our tests, it missed measured formation enthalpies by 0.06 eV per atom and volumes by 1.6% on average. Its competing phases and elements may have used any of our builds. Put on one zero, their energies agreed within 0.13 meV per atom in nine of ten, but about one magnetic run in fifty ended in another state."}, "notes": ["A learned potential took the relaxation's first steps, and DFT finished it. No distortion of lower symmetry was looked for, except any that an order of spins or orbitals brings, so the crystal may be unstable against one.", "The values with spin–orbit coupling rest on a further run, with no atom moved. All the others leave it out.", "The hull is built from a list of measured and predicted phases of these elements, in the same method. Most of those were relaxed by a learned potential and then loosely by DFT, which in a few left the potential's cell as it was.", "In our tests the cohesive energies of 22 transition metals missed by 0.4 eV per atom on average, and a compound carries its elements' errors in proportion.", "The formation energy is relative to fcc Ir, diamond Ge and black P (measured enthalpies usually start from red P or else from white P, which lies higher).", "Our list of phases has no other structure of this formula, so none was compared."], "caution": "Some of these results are doubtful; see the notes after them.", "structure": {"cell": {"a": 2.904, "b": 5.388, "c": 6.101}, "sites": [["Ir", "2a", 0, 0.2265, 0], ["Ge", "2a", 0, 0.4099, 0.3724], ["P", "2a", 0, 0.0816, 0.6323]], "relaxed_in": "r²SCAN", "before_relaxation": {"source": "a calculated one from the Alexandria database", "space_group": "Pmn2_1", "cell": {"a": 2.917, "b": 5.436, "c": 6.145}, "sites": [["Ir", "2a", 0, 0.2252, 0], ["Ge", "2a", 0, 0.4093, 0.3722], ["P", "2a", 0, 0.0823, 0.634]]}}, "values": {"formation_energy_eV_per_atom": -0.538, "energy_above_hull_meV_per_atom": 10, "cohesive_energy_eV_per_atom": 5.33, "band_gap_eV": 0.17, "gap_is_direct": false, "least_direct_gap_eV": 0.69, "density_g_per_cm3": 10.29, "volume_Å3_per_atom": 15.91, "magnetic_order": "none", "formation_energy_with_spin_orbit_eV_per_atom": -0.528, "band_gap_with_spin_orbit_eV": 0.14, "least_direct_gap_with_spin_orbit_eV": 0.63, "dimensions_of_bonding": 3, "is_polar": true, "nearest_neighbours_Å": {"Ir–P": 2.35, "Ge–P": 2.38}, "neighbours": {"Ir": "3 P (2 at 2.35 and 1 at 2.38 Å), 3 Ge (1 at 2.48 and 2 at 2.56 Å) and 2 Ir at 2.90 Å", "Ge": "1 P at 2.38 Å and 3 Ir (1 at 2.48 and 2 at 2.56 Å) [4 more P at 3.36 to 3.43 Å]", "P": "3 Ir (2 at 2.35 and 1 at 2.38 Å) and 1 Ge at 2.38 Å"}, "shortest_distances_of_other_pairs_Å": {"Ge–Ge": 2.9}, "lowest_mixture_of_other_formulas": [{"formula": "IrP2", "space_group": "P2_1/c", "share_of_atoms": 0.5, "formation_energy_eV_per_atom": -0.829, "structure_is_from": "the Materials Project"}, {"formula": "Ir4Ge5", "space_group": "P-4c2", "share_of_atoms": 0.375, "formation_energy_eV_per_atom": -0.355, "structure_is_from": "the Materials Project"}, {"formula": "Ge", "share_of_atoms": 0.125}], "energy_above_that_mixture_meV_per_atom": 10}, "notes_on_the_results": {"notes": ["With a gap as narrow as this crystal's, r²SCAN can put the wrong valley lowest, as it does in Ge.", "Through its 3 P, Ir shares corners with 6 Ir (Ir–P–Ir 76 to 124°). That count leaves out Ge.", "The relaxed crystal is itself among the listed phases, one from Alexandria.", "No moments survive from a start with parallel spins.", "The band gap is indirect, from the zone-boundary point k = (0.5, 0, 0.5) to a point near k = (0.31, 0, 0). The least direct gap lies at the zone-boundary point k = (0.5, 0, 0.5). Here k is in the reciprocal axes of the conventional cell.", "In r²SCAN, a gap as narrow as this crystal's is often half the real one, or less."]}, "run_times": {"relaxation_and_ground_state": ["The learned potential PET-MAD, first guess at the structure, which DFT may not use (6 atoms): 10 s on 4 vCPUs (Intel Xeon).", "r²SCAN single point, 4 runs (6 atoms): from 7 s (126 k-points) to 12 s (396 k-points) on 4 vCPUs (AMD EPYC), summing to 42 s.", "r²SCAN relaxation (6 atoms, 200 k-points, 7 steps): 13 s on 4 vCPUs (AMD EPYC).", "r²SCAN single point with band energies, 2 runs (6 atoms, 216 k-points): 10 s (bands at 29 k-points) and 28 s (bands at 228 k-points) on 4 vCPUs (AMD EPYC).", "r²SCAN+SOC single point with band energies (6 atoms, 126 k-points, bands at 14 k-points): 18 s on 4 vCPUs (AMD EPYC).", "Together these used 8.1 vCPU-minutes."]}}